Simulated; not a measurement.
{"formula": "LiLaCe2N4", "space_group": "Cmcm", "property": "spin–orbit splittings at the band edges", "method": {"name": "r²SCAN with spin–orbit coupling", "program": "dft", "known_error": "In our tests on 11 semiconductors with no atom heavier than tellurium, r²SCAN's split-off energies were typically 5% under the measured ones (in Carrier and Wei, arXiv:cond-mat/0403409), while its gaps are usually too narrow, and its spin splittings have had only one test against measurement (Sakano et al., arXiv:1205.3005)."}, "notes": ["The bands, and so the gap, were made self-consistent with spin–orbit coupling, with no atom moved.", "The crystal has an inversion, which with time reversal keeps every level twofold, so no band's spins are split.", "Coordinates of k are in the reciprocal axes of the conventional cell."], "values": {"r²SCAN_gap_without_the_coupling_eV": 1.1, "r²SCAN_gap_with_the_coupling_eV": 1.02, "valence_top_at": "zone-boundary point k = (0.5, 0.5, 0)", "conduction_bottom_at": "zone-boundary point k = (0, 1, 0)", "valence_spin_splitting_meV": 0, "valence_spin_splitting_coefficient_α_eV_Å": 0, "conduction_spin_splitting_meV": 0, "conduction_spin_splitting_coefficient_α_eV_Å": 0}, "structure": {"cell": {"a": 3.57, "b": 11.562, "c": 11.541}, "sites": [["Li", "4c", 0, 0.162, 0.25], ["La", "4c", 0, 0.897, 0.25], ["Ce", "8f", 0, 0.368, 0.5582], ["N", "4a", 0, 0, 0], ["N", "4c", 0, 0.5519, 0.25], ["N", "8f", 0, 0.2618, 0.1118]], "relaxed_in": "r²SCAN", "starting_structure": "a calculated one from the Alexandria database"}, "ground_state": {"method": "r²SCAN", "program": "dft", "energy_above_hull_meV_per_atom": 0, "magnetic_order": "none"}, "notes_on_the_results": {"notes": ["Without the coupling, the valence edge at the zone-boundary point k = (0.5, 0.5, 0) has three levels within 210 meV. With it, the second pair of levels there lies 160 meV lower than the first, and the third 324 meV lower. The closest fit to one threefold level has a split-off energy of 199 meV. That doesn't count as a value, since without the coupling another level lies only 48 meV beyond them, and may be among those pairs.", "Without the coupling, the conduction edge isn't a threefold level that lies clear of the other bands, so it gets no split-off energy.", "The remaining notes are on the crystal's structure and ground state.", "At its size, the gap in r²SCAN is typically 20 to 40% too narrow, by our tests, and can be under half the real one."]}, "run_times": {"this_property": ["r²SCAN+SOC single point with band energies (16 atoms, 48 k-points, with a search for the band edges over many further k-points): 24 s on 16 vCPUs (Intel Xeon)."]}}